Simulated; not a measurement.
{"formula": "RbLiHgS2", "space_group": "I-4m2", "property": "effective masses", "method": {"name": "r²SCAN+rVV10 without spin–orbit coupling or phonons, as the bare bands' conductivity masses, averaged over each edge's carriers at 300 K", "program": "The DFT code and BoltzTraP2 26.3.1", "known_error": "In our tests against HSE06 with spin–orbit coupling, r²SCAN's mean masses were 8% off for the electrons of 12 semiconductors and 13% off for the holes of nine, which were mostly too light."}, "notes": ["A carrier's mass is the harmonic mean over directions.", "The distance to the next band is the least at one k-point, among the states within 0.1 eV of the edge.", "The remaining notes are on the crystal's structure and ground state.", "The gap in r²SCAN+rVV10 is typically 20 to 30% too narrow, by our tests."], "structure": {"cell": {"a": 4.17, "c": 13.675}, "sites": [["Rb", "2a", 0, 0, 0], ["Li", "2c", 0, 0.5, 0.25], ["Hg", "2d", 0, 0.5, 0.75], ["S", "4e", 0, 0, 0.359]], "relaxed_in": "r²SCAN+rVV10", "starting_structure": "a calculated one, made by putting other elements into a structure from the Materials Project or the Crystallography Open Database and relaxing it with the learned potential PET-OMat"}, "values": {"electron_mass_mₑ": 0.24, "electron_masses_by_direction_mₑ": {"in the ab plane": 0.25, "along c": 0.23}, "electron_density_of_states_mass_mₑ": 0.23, "effective_density_of_conduction_states_at_300_K_per_cm3": 2.8e+18, "conduction_bottom_at": "Γ", "distance_to_the_next_conduction_band_eV": 2.46, "hole_mass_mₑ": 0.82, "hole_masses_by_direction_mₑ": {"in the ab plane": 2.1, "along c": 0.37}, "hole_density_of_states_mass_mₑ": 1.1, "effective_density_of_valence_states_at_300_K_per_cm3": 2.9e+19, "valence_top_at": "Γ", "distance_to_the_next_valence_band_eV": 0.06}, "ground_state": {"method": "r²SCAN+rVV10", "program": "dft", "energy_above_hull_meV_per_atom": 0, "magnetic_order": "none"}, "run_times": {"this_property": ["r²SCAN+rVV10 single point with band energies, 4 runs (5 atoms, 72 k-points): from 10 s (bands at 146 k-points) to 17 s (bands at 112 k-points) on 4 vCPUs (Intel Xeon), summing to 55 s.", "r²SCAN+rVV10 single point with band energies, 2 runs (5 atoms, 72 k-points, bands at 320 k-points): 5 to 7 s each on 16 vCPUs (AMD EPYC).", "BoltzTraP2, band interpolation and Boltzmann transport (5 atoms, 4 bands, 346 irreducible k-points): 19 s on 4 vCPUs (AMD EPYC).", "Together these used 8.1 vCPU-minutes."]}}